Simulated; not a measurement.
{"formula": "Pb2CdPuO6", "space_group": "C2/m", "property": "electric field gradients and quadrupole couplings", "method": {"name": "r²SCAN+U (U = 1 eV on Pu)", "program": "dft", "known_error": "In our tests on 74 crystals, none a known magnet or with a U, 83 quadrupole couplings lay typically 10% from the measured ones, but small ones can be far off, and in four salts with nearly degenerate d orbitals Fe's Mössbauer splittings were mostly 1.6 to 3 times too large."}, "notes": ["The gradients are for atoms at rest. Vzz is the tensor's principal value of largest size. A coupling is the size of eQVzz/h, for the isotope's tabulated quadrupole moment Q (Stone, IAEA, INDC(NDS)-0833, 2021). A site's number counts its element's sites in the structure's order.", "Spin–orbit coupling is left out, which can move the gradients at and beside Pb and Pu. In our tests it moved some heavy elements' by next to nothing, and Bi's in Bi₂Se₃ by over half.", "We haven't compared a gradient at Pb with measurement, so the known error doesn't cover it.", "The gradients are those of the magnetic state, whose order, uneven filling of the orbitals or slight distortion can give a site a gradient or an asymmetry that the structure's symmetry forbids. Where it makes a site's atoms differ, the largest is given. An NQR line leaves out the hyperfine field of that order, which would split it.", "The remaining notes are on the crystal's structure and ground state.", "r²SCAN+U can choose the wrong magnetic order, or give one to a crystal that really has none."], "caution": "The crystal's structure or ground state is in some doubt; see the notes after the results.", "structure": {"cell": {"a": 10.529, "b": 5.915, "c": 6.249, "beta": 126.89}, "sites": [["Pb", "4i", 0.2526, 0, 0.6961], ["Cd", "2a", 0, 0, 0], ["Pu", "2d", 0, 0.5, 0.5], ["O", "4i", 0.2873, 0, 0.2014], ["O", "8j", 0.071, 0.2494, 0.3292]], "relaxed_in": "r²SCAN+U (U = 1 eV on Pu)", "starting_structure": "a calculated one from the Alexandria database"}, "values": {"sites": {"Pb": {"Vzz_1e21_V_per_m2": -8.4, "asymmetry": 0.68}, "Cd": {"Vzz_1e21_V_per_m2": 14.1, "asymmetry": 0.4}, "Pu": {"Vzz_1e21_V_per_m2": null}, "O1": {"Vzz_1e21_V_per_m2": 5.04, "asymmetry": 0.03, "Vzz_axis": "towards a neighbouring Pu", "isotope": "17O", "quadrupole_coupling_size_MHz": 3.12, "highest_NQR_line_MHz": 0.936}, "O2": {"Vzz_1e21_V_per_m2": -3.33, "asymmetry": 0.44, "Vzz_axis": "at 72° to its shortest bond (to Pu)", "isotope": "17O", "quadrupole_coupling_size_MHz": 2.06, "highest_NQR_line_MHz": 0.597}}}, "ground_state": {"method": "r²SCAN+U", "program": "dft", "energy_above_hull_meV_per_atom": 104, "magnetic_order": "antiferromagnetic"}, "notes_on_the_results": {"notes": ["In 10²¹ V/m², Vzz comes out as +70.4 (asymmetry 0.61) at Pu. That isn't given as a value, since the f shell may be partly filled, and this calculation can't be relied on for which of its orbitals are filled.", "By Löwdin's projections, O1's p orbital along the axis of Vzz holds 1.48 electrons, and the two across it 1.59 each on average; O2's p orbital along the axis of Vzz holds 1.70 electrons, and the two across it 1.62 each on average. These counts move charge from anions to cations, so they compare only between sites with like neighbours, and to about 0.03 electron. In our tests an imbalance of under 0.2 electron followed the gradient poorly.", "The remaining notes are on the crystal's structure and ground state.", "The ground state's moments on plutonium are the spins alone, without the orbital moments that spin–orbit coupling brings. The real moments on plutonium, and their order, may be quite different, or they may vanish.", "The electrons with a U may settle in several states, and this is the lowest that a search found in this cell."]}, "run_times": {"this_property": ["r²SCAN+U single point with electric field gradients (20 atoms, 144 k-points, spin-polarised): 3.2 min on 16 vCPUs (Intel Xeon).", "r²SCAN+U single point (20 atoms, 144 k-points, spin-polarised): 2.8 min on 16 vCPUs (Intel Xeon).", "Together these used 96 vCPU-minutes."]}}